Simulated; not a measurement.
{"formula": "ZnAl2Te4", "space_group": "I-4", "property": "point defect", "of": {"defect": "Zn vacancy"}, "method": {"name": "r²SCAN+rVV10 supercell at one k-point, searched from several starting structures in PBEsol, corrected for its size, and set against HSE06's band edges", "program": "VASP 6.6.1, with our DFT code for the band edges and the permittivity, and pydefect 0.10.1 for the correction", "known_error": "This sort of defect wasn't checked systematically, but donors' levels deeper than 0.1 eV were 0.4 eV from measured ones on average, and anion vacancies' 0.6 eV, and localised holes were up to 0.8 eV too deep; formation energies were 0.5 eV off for Schottky and Frenkel pairs, nearly all in halides, and a like calculation of neutral oxygen vacancies was 0.8 eV off."}, "notes": ["Charges from +4 to −2 were calculated, in a supercell of 56 atoms whose images lie 12.0 Å apart. There, at one mean-value k-point, away from Γ, VASP relaxed 40 defect structures with PBEsol, and then, with r²SCAN+rVV10, the best at each charge that the defect held. A relaxation stops, often at its first step in the second functional, once it is predicted to gain under 4 meV more in the first or 8 meV in the second, and that gain is counted. One that runs out of steps may have up to 50 meV left. The size correction (after Kumagai and Oba) uses a static permittivity of 9.6 to 9.8 by axis.", "At a charge of 0 or above, the vacancy's holes can bond the anions around it in many ways. So further starting structures brought those anions together, or moved one towards the empty site. The most promising new structures, if any, were also relaxed in r²SCAN+rVV10, and count where it finds them clearly lower. A still lower one isn't ruled out.", "The remaining notes are on the crystal's structure and ground state.", "The gap in r²SCAN+rVV10 is typically 20 to 30% too narrow, by our tests.", "With spin–orbit coupling a gap in r²SCAN+rVV10 is usually too narrow, so it needn't be nearer the real one than the gap without."], "caution": "Some of these results are doubtful; see the notes after them.", "values": {"host_band_gap_eV": 2.44, "stable_charges": [0, -1, -2], "further_charges_may_be_stable": true, "transition_levels": [{"charges": "0/-1", "above_valence_band_eV": null, "below_conduction_band_eV": null}, {"charges": "-1/-2", "above_valence_band_eV": 0.98, "below_conduction_band_eV": 1.47, "kind": "hole localised at the defect"}], "formation_energy_with_fermi_level_at_valence_band_top_eV": {"0": null, "-1": 1.84, "-2": 2.82}, "formation_energy_with_fermi_level_in_mid_gap_eV": 0.38, "growth_for_these_energies": {"favours_the_defect": "most", "chemical_potentials_from_elements_at_0_K_eV": {"Zn": -1.21}, "in_equilibrium_with": ["solid Al₂Te₃ from the Materials Project", "solid Al₂Te₅ from the Materials Project"]}, "opposite_growth": {"chemical_potentials_from_elements_at_0_K_eV": {"Zn": -0.14}, "in_equilibrium_with": ["elemental Al", "solid ZnTe from the Materials Project"], "adds_to_formation_energy_eV": 1.07}, "unpaired_electrons": {"-1": 1, "-2": 0}, "capture_of_a_carrier": {"charge_before": -1, "captures": "electron", "zero_phonon_line_eV": 1.47, "relaxation_energy_eV": 0.23, "mean_phonon_energy_meV": 26, "huang_rhys_factor": 8.7, "classical_barrier_to_nonradiative_capture_eV": 1.66, "emission_peak_if_radiative_eV": 1.24, "emission_width_at_300_K_eV": 0.27}}, "structure": {"cell": {"a": 6, "c": 11.829}, "sites": [["Zn", "2a", 0, 0, 0], ["Al", "2b", 0, 0, 0.5], ["Al", "2c", 0, 0.5, 0.25], ["Te", "8g", 0.2349, 0.2617, 0.6328]], "relaxed_in": "r²SCAN+rVV10", "starting_structure": "a calculated one from the Materials Project"}, "ground_state": {"method": "r²SCAN+rVV10", "program": "our DFT code", "energy_above_hull_meV_per_atom": 0, "magnetic_order": "none"}, "notes_on_the_results": {"notes": ["Aligned by the mean electrostatic potential, HSE06's valence-band top lies 0.26 eV below r²SCAN+rVV10's, and its conduction-band bottom 0.15 eV above r²SCAN+rVV10's, whose gap is 2.04 eV with the supercell's settings. These values leave out spin–orbit coupling, which narrows the ground state's gap by 0.27 eV. Unless it is said below, a deep level stays put while those edges move, so its depth changes by that edge's shift.", "The level (0/−1) isn't given: a further hole may well be held like the one before it, but this method can't show how deeply. At the level (−1/−2) the hole is localised on a pair of Te that were 4.11 Å apart. Its energy is taken from the orbital that it empties, in the distorted cell with that orbital filled, since r²SCAN would spread it out, and moves with the valence-band top from r²SCAN to HSE06. It isn't known whether the defect can turn positive.", "At a charge of −2, its 4 nearest Te (at first 2.65 Å away) move about 0.15 Å inwards. At a charge of −1 the defect has the localised hole. It is shared by two Te, which close from 4.11 to 3.77 Å and hold 36% and 33% of its orbital.", "At a charge of −1 the defect can capture an electron from the conduction-band bottom, which frees 1.47 eV. The atoms then move, by 4.8 amu^½ Å in mass-weighted distance, and give 0.23 eV to phonons, so the emission peaks at 1.24 eV. Of that relaxation, 0.03 eV is the correction for the cell's size, mostly for the ions' polarisation beyond it. The motion and its forces are only those within the cell. By the forces that set off that motion, the phonons' mean energy is 26 meV, and so the Huang–Rhys factor is 8.7. That makes the band 0.18 eV wide at half its height in the cold, and 0.27 eV at 300 K. The two states' parabolas cross 1.7 eV up, which is the classical barrier to capture without light. Any error in HSE06's gap passes into these energies. Stiff modes rule the phonons' mean energy, so the Huang–Rhys factor is a lower bound. In our tests in GaN, this method's emission peaks were 0.15 to 0.9 eV too low.", "These further numbers aren't settled. States at a charge of +2 and 0 aren't counted, since this method can't put a further, loosely held hole on the same footing as the trapped first one. If they are counted, then by r²SCAN+rVV10's own states, at +4, +3, +2, +1, 0, −1 and −2, without the trapped one, (+2/0) lies 0.08 eV above the valence-band top, and (0/−1) lies 0.35 eV above the valence-band top. A carrier in a wide orbital is counted from its band edge there, and moves with it from r²SCAN to HSE06. The energy of so spread a hole depends on the cell. At its one k-point, the perfect crystal's highest filled level lies 0.11 eV below the valence-band top.", "With the Fermi level at the valence-band top, Al on Zn's site and a distant vacancy of Al together cost 0.9 eV less, so there this vacancy may turn into such a pair.", "These numbers aren't settled, and are only for information. With the Fermi level at the valence-band top, the formation energy came out at 1.75 eV or less at a charge of 0. A bound isn't a run's energy, but that of the next charge with a weakly bound carrier added.", "With the Fermi level less than 1.03 eV below the conduction-band bottom its energy is below zero, so it would form until it had pushed the Fermi level back.", "HSE06 often makes so wide a gap too narrow, by a few tenths of an eV or, in the widest, by over 2 eV, so levels may lie further from one edge or both than is given, and one just inside the true gap may be missed. The edges' error also passes into the formation energies of charged states, and of those with a shallow or localised carrier."]}, "run_times": {"this_property": ["Our DFT code, r²SCAN single point, 2 runs (7 atoms): 8 s (4×4×4 k-mesh) and 13 s (200 k-points) on 4 vCPUs (AMD EPYC).", "Our DFT code, r²SCAN single point with band energies, 3 runs (7 atoms): from 8 s (5×5×5 k-mesh, bands at 4 k-points) to 15 s (4×4×4 k-mesh, bands at 62 k-points) on 4 vCPUs (AMD EPYC), summing to 37 s.", "Our DFT code, HSE06 single point with band energies (7 atoms, 4×4×4 k-mesh, bands at 2 k-points): 48 s on 16 vCPUs (AMD EPYC).", "Our DFT code, r²SCAN DFPT Γ-point phonons, permittivity and Born charges with their ground state (7 atoms, 75 k-points, 7×7×7 k-mesh for the density and further k-points of its own for the field's response): 44 s on 16 vCPUs (AMD EPYC).", "pydefect, finite-size charge corrections, 50 runs: 1 to 4 s each on 4 vCPUs (AMD EPYC), summing to 1.9 min.", "Its runs, timed or not, include those on the perfect crystal, and any on an element, but not those behind its hull of competing phases."]}}